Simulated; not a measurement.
{"formula": "Zr2Ni", "space_group": "C2/m", "property": "optical response and colour of a metal", "method": {"name": "r²SCAN", "program": "dft", "known_error": "In our tests on 21 metals, its reflectance near 633 nm missed the measured one by 4 percentage points in the median, but by 19 to 28 in copper, TiN and AuAl₂, and in an earlier test by 38 in VN."}, "notes": ["The spectrum is that of independent particles, without local fields or spin–orbit coupling. The free electrons' damping isn't calculated, but taken as 0.1 eV. The transitions between bands are smeared by 0.1 eV, and their lifetimes, which would smooth peaks and dips, are left out.", "A reflectance is a flat surface's at normal incidence, and the colour is that of its mirror reflection in daylight. They and ε are means over polarisations. The film is free-standing and has that mean ε, and the sunlight is AM1.5G. The sphere is far smaller than the wavelength, and a value for a range is a mean over photon energy.", "The lowest plasmon is taken as the first energy at which ε₁ rises through zero with an ε₂ under 2, or under 5 if that zero is sharp. The strongest peak of energy loss can lie far higher. Over 8 eV ε₁ often grazes zero, so the plasmon can be many eV wide, and another zero could have counted. Its energy hasn't been tested against measurement."], "caution": "The crystal's structure or ground state is in some doubt; see the notes after the results.", "values": {"unscreened_plasma_energy_of_free_electrons_eV": 3.22, "least_unscreened_plasma_energy_over_polarisations_eV": 2.65, "polarisation_of_plasmon_and_onset": "in the direction in which the crystal conducts best", "lowest_plasmon_eV": 16.19, "interband_onset_eV": null, "reflectance_percent": {"450 nm": 55, "550 nm": 59, "633 nm": 59, "650 nm": 60}, "permittivity_at_633_nm": {"ε1": -2.6, "ε2": 26}, "interband_ε2": {"0.5 eV": 71, "0.75 eV": 53, "1 eV": 41, "1.25 eV": 35, "1.5 eV": 35, "2 eV": 25, "3 eV": 16, "5 eV": 8.7}, "plasmonic_quality_−ε1/ε2_at_633_nm": 0.1, "colour_CIELAB": {"L*": 81, "a*": -2, "b*": 3, "C*": 4}, "sunlight_absorbed_by_an_opaque_piece_percent": 39, "daylight_through_a_10_nm_film_percent": 18, "width_of_hyperbolic_range_eV": 0.0, "absorption_of_a_small_sphere_in_water_um2_per_um3": {"400 to 700 nm": 14, "700 to 1350 nm": 4.1}, "mean_interband_ε2_from_800_to_2500_nm": 45}, "structure": {"cell": {"a": 10.496, "b": 3.256, "c": 7.935, "beta": 123.75}, "sites": [["Zr", "4i", 0.0759, 0, 0.3565], ["Zr", "4i", 0.3379, 0, 0.9313], ["Ni", "4i", 0.3643, 0, 0.345]], "relaxed_in": "r²SCAN", "starting_structure": "a calculated one from the Alexandria database"}, "ground_state": {"method": "r²SCAN", "program": "dft", "energy_above_hull_meV_per_atom": 16, "magnetic_order": "none"}, "notes_on_the_results": {"notes": ["The free electrons' plasma energy is 3.22 eV (3.8 along b, 3.2 at 4° from a and 2.7 nearly perpendicular to the ab plane). The plasmon is given for light polarised in the direction in which the crystal conducts best. That polarisation's ε₁ first rises through zero at 1.12 eV, but with an ε₂ of 35 that is too damped to count as a plasmon. The lowest zero that is sharp, or has little loss, is the plasmon at 16.19 eV.", "For light polarised in the direction in which the crystal conducts best, the ε₂ of the transitions between bands is already over 1 at 0.3 eV, the lowest energy that is looked at, so no onset is given. A clear window, in which it stays under 1 just above the plasmon, is looked for only where the plasmon lies under 5 eV.", "At 633 nm, depending on the polarisation, the reflectance runs from 56 to 62%, a contrast of 6 points.", "The absorption of a small sphere of it in water has no strong, clear peak between 0.5 and 5 eV, but rises to 61 μm² per μm³ by 5 eV. The sphere's plasmon needs ε₁ near −3.5 and a small ε₂.", "From 0.45 eV to 0.96 eV, ε₁ is negative for one polarisation and positive for another, and that is the widest of several such stretches. But to count as hyperbolic it has to be larger in size than ε₂ in both, and no such range is 0.05 eV wide. Within that stretch it comes nearest at 0.72 eV, where ε is −9.2 + 53i at 14° from a and 6.2 + 60i at 48° from c.", "The remaining notes are on the crystal's structure and ground state.", "Another structure of this formula, a measured one (COD 1539772) in space group I4/mcm, lies 16 meV per atom below the crystal."]}, "run_times": {"this_property": ["r²SCAN single point with independent-particle optics (6 atoms, 540 k-points, 107 bands, k·p interpolation between the k-points): 86 s on 4 vCPUs (Intel Xeon)."]}}